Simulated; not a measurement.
{"film": "amorphous Ta₃N₅", "guest": "V", "method": "Plane-wave PAW DFT in our DFT code, at Γ, in fixed periodic cells with one added atom of the guest. Many starts were proposed by a learned potential, and r²SCAN found every structure here, with a cutoff of 330 eV, coarse grids and a held total spin. Energies are single points at those structures, with a free spin and the program's search for lower electronic states, in r²SCAN, r²SCAN+rVV10 and PBEsol at 570 eV, and in HSE06 and DD-PBE0 at 510 eV. (The cutoffs are smooth, and the program's warnings quote their upper ends, 10% higher.) Another method may prefer another site, spin or path than r²SCAN's. DD-PBE0 is PBE0 with 1/ε∞ of exact exchange, here 0.11. A full shell with a wide gap was tested for a magnetic state only in r²SCAN. There is no spin–orbit coupling, and no thermal or zero-point term. A cell's highest filled and lowest empty Kohn–Sham levels are given where they lie at the guest, shifted for its images, which can put them outside the gap.", "cells": "The film is modelled by 5 periodic cells, with no surface, which were chosen from 8 for a low energy and a wide gap. They were quenched from the melt, with springs to keep hot anions from pairing: 3 by the learned potential NEP89, under 1 GPa, at a median of about 40 K/ps and 2 by the learned potential PET-MAD-S 1.6 at a median of about 300 K/ps. The learned potential PET-MAD-S 1.6 then annealed each briefly and kept whichever of 230 or more local disturbances lowered it, and r²SCAN+rVV10 relaxed it to zero stress. This record uses 2 of them.", "check_against_measurements": "We found no measured energy of solution or charge level to check these against. Ten ions' bonds in silica, two silicate glasses and As₂Se₃ were a mean of 3.7% from those in X-ray absorption, and mostly too long, which missed our mark of 3%. The measured ions have compensating charges nearby, which these lack, and six are in a glass of another composition.", "known_errors": "Cells scatter by a median 0.14 eV, and in 10 trials another seed's first search moved the stablest energy by a mean of 0.15 eV (each about 6% of a typical one), and at worst by 0.65 eV. In cells four times as large, 9 energies at charge +1 moved by a mean of 0.02 eV (about 1%), 16 at +2 by 0.10 eV (2%), and 10 at higher charges by 0.25 eV (5%), and at worst by 0.53 eV. About a tenth of charged sites have a potential that is centred away from the guest, and can be further off. VASP's r²SCAN, at the same structures, differed from 21 energies of solution by a mean of 0.04 eV (1.5%). A search twice as hard found a site over 0.1 eV lower for 16 of 81 charges, and ended that much higher for 3. Real films have rarer and deeper sites, and other defects, than a few small cells do, and their density may differ.", "film_alone": {"atoms_in_a_cell": {"N": 70, "Ta": 42}, "density_g_per_cm3": 10.28, "r²SCAN_permittivity_at_Γ_as_a_median_of_three_cells": {"static": 42.15, "optical": 8.98}, "gap_at_Γ_eV": {"r²SCAN": 1.71, "r²SCAN+rVV10": 1.7, "PBEsol": 1.41, "HSE06": 2.33, "DD-PBE0": 2.14}}, "definitions": "An energy of solution is that of moving one atom from its own crystal (bcc V, relaxed in each semilocal method on a dense mesh), or from the vacuum, to the lowest site found in a cell. Any electrons go to or from the middle of that method's gap. A real contact sets another Fermi level, and each eV higher adds the charge × 1 eV, so a negative energy needn't mean that the metal dissolves. A charge is the whole cell's, and needn't be the guest's oxidation state. Its images are corrected by Kumagai and Oba's scheme. Charges from 0 to +5 were tried. A learned potential relaxed over 100 starts in a cell, in its voids and its bonds, and at each charge r²SCAN relaxed the lowest few and some others. The guest replaces no atom, so a slow reaction with the film could end lower. A charge has values only if r²SCAN leaves no loose electron, hole or spin in the film in at least half of the cells, though the film's own bonds may take up or give a pair of electrons. A level under 0 or over the gap lies in a band. Two of the film's atoms count as bonded up to 0.33 Å over their covalent radii's sum, unless both are Si, Ge, B or P and they share two or more N, O or C neighbours. A bond is listed as broken or made only if their distance also changes by over 0.5 Å, and a metal's contacts with metals, Si or Ge aren't listed.", "stablest_charge_at_mid-gap": {"r²SCAN": "+4", "r²SCAN+rVV10": "+4", "PBEsol": "+5", "HSE06": "+4", "DD-PBE0": "+4"}, "its_mean_energy_of_solution_eV": {"from_its_crystal": {"r²SCAN": -3.72, "r²SCAN+rVV10": -3.88, "PBEsol": -3.79}, "from_the_free_atom": {"r²SCAN": -8.37, "r²SCAN+rVV10": -8.79, "PBEsol": -9.77, "HSE06": -8.18, "DD-PBE0": -8.37}}, "references'_moments_μB": {"the_free_atom": 5.0}, "mean_charge_levels_over_the_valence_edge_eV": {"r²SCAN": {"+5/+4": 0.81, "+4/+3": 1.09, "+3/+2": 1.1}, "r²SCAN+rVV10": {"+5/+4": 0.81, "+4/+2": 1.09}, "PBEsol": {"+5/+4": 0.8, "+4/+2": 1.11}, "HSE06": {"+5/+4": 0.97, "+4/+2": 1.5}, "DD-PBE0": {"+5/+4": 1.05, "+4/+2": 1.4}}, "methods_agree_on": {"the_stablest_charge": false, "the_sign_from_its_crystal": true, "the_sign_from_the_free_atom": true}, "by_charge": {"+2": {"mean_from_its_crystal_eV": {"r²SCAN": -3.24, "r²SCAN+rVV10": -3.4, "PBEsol": -2.89}, "mean_from_the_free_atom_eV": {"r²SCAN": -7.89, "r²SCAN+rVV10": -8.31, "PBEsol": -8.86, "HSE06": -7.51, "DD-PBE0": -7.7}, "r²SCAN_lowest_sites": {"cell 1": {"from_its_crystal_eV": -2.69, "charge_correction_in_that_eV": 0.19, "film's_bonds_changed": {"broken": {"Ta–N": 2}, "made": {"Ta–N": 1}}, "neighbours_Å": "N 2.01, N 2.13, N 2.23, N 2.27, N 2.28, N 2.80", "guest's_Bader_charge_e": 1.53, "cell's_moment_μB": 3.0, "guest's_Hirshfeld_moment_μB": 2.28, "highest_filled_level": {"over_the_film's_valence_edge_eV": 0.91, "share_on_the_guest": 0.67}, "atoms_within_3.6_Å_of_the_guest_xyz": "N -0.72 -1.85 0.31; N -2.11 0.33 -0.03; N -0.25 0.12 2.21; N -0.27 -0.65 -2.16; N 1.92 -1.21 -0.20; N 1.94 1.96 -0.49; Ta 0.33 -1.80 2.21; Ta -2.25 -0.51 -1.88; Ta 3.05 0.31 -0.48; Ta 1.44 -1.62 -2.31; Ta -2.70 -1.34 1.25; N -1.58 3.05 -0.37; N 2.54 0.32 -2.47; Ta -2.82 2.07 0.70"}, "cell 2": {"from_its_crystal_eV": -3.79, "charge_correction_in_that_eV": 0.18, "film's_bonds_changed": {"broken": {"Ta–N": 10}, "made": {"Ta–N": 9}}, "neighbours_Å": "N 1.86, N 1.97, N 1.99, N 2.11, N 2.12", "guest's_Bader_charge_e": 1.73, "cell's_moment_μB": 1.0, "guest's_Hirshfeld_moment_μB": 0.76, "highest_filled_level": {"over_the_film's_valence_edge_eV": 0.91, "share_on_the_guest": 0.42}, "atoms_within_3.6_Å_of_the_guest_xyz": "N 1.41 0.22 1.20; N 0.08 -0.90 -1.75; N 0.00 1.68 -1.07; N -1.07 -1.54 0.98; N -1.14 1.00 1.49; Ta 1.23 0.67 -2.41; Ta -0.22 -0.55 2.78; N -2.69 0.74 -0.62; Ta -1.59 2.45 -0.16; Ta -2.83 -0.31 1.00; Ta 3.11 -0.06 -0.27; N 2.29 -2.15 0.03; N 2.61 1.76 -1.12; Ta 1.84 -2.30 -1.77"}}}, "+3": {"mean_from_its_crystal_eV": {"r²SCAN": -3.49, "r²SCAN+rVV10": -3.64, "PBEsol": -3.2}, "mean_from_the_free_atom_eV": {"r²SCAN": -8.13, "r²SCAN+rVV10": -8.55, "PBEsol": -9.18, "HSE06": -7.8, "DD-PBE0": -8.01}, "r²SCAN_lowest_sites": {"cell 1": {"from_its_crystal_eV": -2.86, "charge_correction_in_that_eV": 0.38, "film's_bonds_changed": {"broken": {"Ta–N": 2}, "made": {"Ta–N": 1}}, "neighbours_Å": "N 1.97, N 1.98, N 2.07, N 2.22, N 2.38", "guest's_Bader_charge_e": 1.73, "cell's_moment_μB": 2.0, "guest's_Hirshfeld_moment_μB": 1.69, "highest_filled_level": {"over_the_film's_valence_edge_eV": 0.46, "share_on_the_guest": 0.62}, "lowest_empty_level": {"over_the_film's_valence_edge_eV": 1.27, "share_on_the_guest": 0.46}, "atoms_within_3.6_Å_of_the_guest_xyz": "N -0.66 -1.85 0.17; N -0.16 0.14 1.97; N -2.03 0.32 -0.20; N 1.88 -1.12 -0.37; N -0.24 -0.61 -2.29; Ta 0.39 -1.84 2.07; N 2.01 2.00 -0.67; Ta -2.21 -0.51 -2.07; Ta 3.08 0.35 -0.67; Ta -2.67 -1.35 1.07; Ta 1.47 -1.60 -2.50; N -1.51 3.05 -0.55; Ta -2.77 2.08 0.52"}, "cell 2": {"from_its_crystal_eV": -4.11, "charge_correction_in_that_eV": 0.35, "film's_bonds_changed": {"broken": {"Ta–N": 10}, "made": {"Ta–N": 8}}, "neighbours_Å": "N 1.81, N 1.93, N 1.99, N 2.08, N 2.13", "guest's_Bader_charge_e": 1.82, "cell's_moment_μB": 0, "atoms_within_3.6_Å_of_the_guest_xyz": "N 1.37 0.22 1.15; N 0.05 -0.89 -1.71; N -0.01 1.69 -1.05; N -1.05 -1.51 0.99; N -1.16 1.01 1.47; Ta 1.21 0.68 -2.39; N -2.69 0.76 -0.63; Ta -0.26 -0.59 2.80; Ta -1.61 2.47 -0.15; Ta -2.84 -0.29 1.00; N 2.27 -2.12 0.02; Ta 3.13 -0.07 -0.28; N 2.60 1.75 -1.11; Ta 1.87 -2.32 -1.77"}}}, "+4": {"mean_from_its_crystal_eV": {"r²SCAN": -3.72, "r²SCAN+rVV10": -3.88, "PBEsol": -3.7}, "mean_from_the_free_atom_eV": {"r²SCAN": -8.37, "r²SCAN+rVV10": -8.79, "PBEsol": -9.68, "HSE06": -8.18, "DD-PBE0": -8.37}, "r²SCAN_lowest_sites": {"cell 1": {"from_its_crystal_eV": -3.13, "charge_correction_in_that_eV": 0.58, "film's_bonds_changed": {"broken": {"Ta–N": 11}, "made": {"Ta–N": 16}}, "neighbours_Å": "N 1.67, N 1.97, N 1.99, N 2.15, N 2.16", "guest's_Bader_charge_e": 1.77, "cell's_moment_μB": 1.0, "guest's_Hirshfeld_moment_μB": 0.8, "highest_filled_level": {"over_the_film's_valence_edge_eV": 0.57, "share_on_the_guest": 0.55}, "atoms_within_3.6_Å_of_the_guest_xyz": "N 1.01 1.32 0.15; N 0.38 -1.19 1.53; N -1.04 0.58 -1.59; N -1.74 0.73 1.04; N 1.79 -1.06 -0.59; Ta 2.44 -0.46 1.36; Ta -1.63 -0.96 2.14; Ta 0.07 2.41 -1.62; Ta 0.95 -2.26 -1.87; N -0.98 -2.55 -1.44; Ta -2.86 1.07 -0.71; Ta -1.29 2.73 1.62; N -1.56 3.01 -0.48"}, "cell 2": {"from_its_crystal_eV": -4.31, "charge_correction_in_that_eV": 0.51, "film's_bonds_changed": {"broken": {"Ta–N": 7}, "made": {"Ta–N": 6}}, "neighbours_Å": "N 1.75, N 1.95, N 2.02, N 2.06, N 2.07, N 2.83", "guest's_Bader_charge_e": 1.9, "cell's_moment_μB": 1.0, "guest's_Hirshfeld_moment_μB": 0.71, "highest_filled_level": {"over_the_film's_valence_edge_eV": 0.36, "share_on_the_guest": 0.45}, "atoms_within_3.6_Å_of_the_guest_xyz": "N 1.43 0.21 0.97; N 0.23 -0.88 -1.72; N 0.02 1.66 -1.16; N -1.12 0.95 1.44; N -1.02 -1.54 0.92; N -2.66 0.71 -0.64; Ta -0.24 -0.75 2.76; Ta 1.34 0.69 -2.46; Ta -1.57 2.43 -0.22; Ta -2.81 -0.32 1.00; N 2.41 -2.15 0.08; Ta 3.27 -0.15 -0.26; N 2.69 1.62 -1.19; Ta 1.95 -2.37 -1.71"}}}, "+5": {"mean_from_its_crystal_eV": {"r²SCAN": -3.68, "r²SCAN+rVV10": -3.84, "PBEsol": -3.79}, "mean_from_the_free_atom_eV": {"r²SCAN": -8.32, "r²SCAN+rVV10": -8.75, "PBEsol": -9.77, "HSE06": -7.98, "DD-PBE0": -8.35}, "r²SCAN_lowest_sites": {"cell 1": {"from_its_crystal_eV": -3.11, "charge_correction_in_that_eV": 0.86, "film's_bonds_changed": {"broken": {"Ta–N": 11}, "made": {"Ta–N": 15}}, "neighbours_Å": "N 1.66, N 1.88, N 1.91, N 2.06, N 2.17", "guest's_Bader_charge_e": 1.92, "cell's_moment_μB": 0, "lowest_empty_level": {"over_the_film's_valence_edge_eV": 1.04, "share_on_the_guest": 0.44}, "atoms_within_3.6_Å_of_the_guest_xyz": "N 1.05 1.28 0.13; N -0.93 0.47 -1.57; N 0.37 -1.16 1.46; N -1.67 0.68 0.99; N 1.79 -1.06 -0.64; Ta 2.47 -0.48 1.31; Ta -1.64 -1.02 2.11; Ta 0.13 2.37 -1.66; Ta -2.83 1.04 -0.76; N -0.95 -2.60 -1.47; Ta 0.97 -2.30 -1.91; N -1.54 2.94 -0.53; Ta -1.25 2.70 1.59"}, "cell 2": {"from_its_crystal_eV": -4.24, "charge_correction_in_that_eV": 0.72, "film's_bonds_changed": {"broken": {"Ta–N": 6}, "made": {"Ta–N": 6}}, "neighbours_Å": "N 1.73, N 1.82, N 2.00, N 2.03, N 2.11", "guest's_Bader_charge_e": 2.0, "cell's_moment_μB": 0, "lowest_empty_level": {"over_the_film's_valence_edge_eV": 0.99, "share_on_the_guest": 0.35}, "atoms_within_3.6_Å_of_the_guest_xyz": "N 1.42 0.26 0.96; N 0.32 -0.81 -1.59; N -1.02 -1.43 0.94; N 0.00 1.70 -1.12; N -1.11 1.04 1.46; N -2.68 0.80 -0.60; Ta -0.23 -0.67 2.79; Ta 1.40 0.78 -2.45; Ta -1.57 2.50 -0.19; Ta -2.81 -0.23 1.04; N 2.47 -2.09 0.13; Ta 3.29 -0.09 -0.23; N 2.70 1.68 -1.19; Ta 2.01 -2.33 -1.66"}}}}, "charges_with_no_value": {"0": "In r²SCAN an electron lies in the film, away from the guest, in most or all of the cells.", "+1": "In r²SCAN an electron lies in the film, away from the guest, in most or all of the cells."}, "doubts": ["Some of these results are doubtful; see the notes after them."], "notes_on_the_results": {"doubts": ["At charge +2 in cell 1, in PBEsol, much of the spin lies in the film, away from the guest.", "At charge +2 in cell 2, in HSE06, an electron lies in the film, away from the guest.", "At charge +2 in cell 2, the charge may only just stay at the guest, as it didn't in the search's first look, which can have been at another site.", "At charge +2 in cell 2, the film ends 0.09 eV lower in r²SCAN once the guest is taken out again, and that gain isn't counted.", "At charge +2, the cells' sites rank quite differently in PBEsol than in r²SCAN, so the mean there is probably too high, and its levels unsure.", "At charge +3 in cell 2, the charge may only just stay at the guest, as it didn't in the search's first look, which can have been at another site.", "At charge +3 in cell 2, the film ends 0.09 eV lower in r²SCAN once the guest is taken out again, and that gain isn't counted.", "At charge +4 in cell 2, the film ends 0.09 eV lower in r²SCAN once the guest is taken out again, and that gain isn't counted.", "At charge +5 in cell 2, the film ends 0.09 eV lower in r²SCAN once the guest is taken out again, and that gain isn't counted."]}, "run_times": ["the guest's starting places, by geometry alone, 2 runs: 7 to 8 s each on 4 vCPUs (AMD EPYC 9755).", "relaxations with a learned potential, and not DFT, 24 runs (113 atoms): 4 to 20 s each on one shared H100.", "relaxations at each charge, in r²SCAN at the searches' cutoff, in our DFT code, 2 runs (113 atoms): 152 to 289 s each on one H100.", "single points in r²SCAN, then r²SCAN+rVV10, then PBEsol, with the search for lower states, in our DFT code, 10 runs (112 to 113 atoms): 168 to 1,697 s each on 8 vCPUs (AMD EPYC, AMD EPYC 9755).", "single points in HSE06, then DD-PBE0, with the search for lower states, in our DFT code, 2 runs (112 atoms): 21 to 22 s each on one H200.", "relaxations at each charge, in r²SCAN at the searches' cutoff, in our DFT code, 2 runs (113 atoms): 976 to 1,523 s each on 4 vCPUs (AMD EPYC 9755).", "single points in HSE06, then DD-PBE0, with the search for lower states, in our DFT code, 8 runs (113 atoms): 38 to 79 s each on one H100.", "relaxations of the film with the guest taken out, in r²SCAN at the searches' cutoff, in our DFT code, 2 runs (112 atoms): 552 to 591 s each on 4 vCPUs (AMD EPYC 9755).", "single points in r²SCAN, with the search for lower states, in our DFT code, 2 runs (112 atoms): 368 to 572 s each on 8 vCPUs (AMD EPYC 9755).", "the free atom in r²SCAN, in our DFT code (1 atoms): 92 s on 8 vCPUs (AMD EPYC).", "the free atom in r²SCAN+rVV10, in our DFT code (1 atoms): 97 s on 8 vCPUs (AMD EPYC).", "the free atom in PBEsol, in our DFT code (1 atoms): 85 s on 8 vCPUs (AMD EPYC).", "the free atom in HSE06, in our DFT code (1 atoms): 114 s on 8 vCPUs (AMD EPYC).", "the free atom in DD-PBE0, in our DFT code (1 atoms): 175 s on 8 vCPUs (AMD EPYC 9755).", "the guest's own crystal, relaxed in r²SCAN, in our DFT code (1 atoms): 15 s on 8 vCPUs (AMD EPYC).", "the guest's own crystal, relaxed in r²SCAN+rVV10, in our DFT code (1 atoms): 14 s on 8 vCPUs (AMD EPYC).", "the guest's own crystal, relaxed in PBEsol, in our DFT code (1 atoms): 9 s on 8 vCPUs (AMD EPYC)."]}